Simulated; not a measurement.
{"formula": "SrCaTi2Ge2O10", "space_group": "P2_1", "property": "electric field gradients and quadrupole couplings", "method": {"name": "r²SCAN", "program": "dft", "known_error": "In our tests on 74 crystals, 83 quadrupole couplings of various elements lay typically 10% from the measured ones, and within 25% four times in five, though small ones can be far off."}, "notes": ["The gradients are for atoms at rest. Vzz is the tensor's principal value of largest size. A coupling is the size of eQVzz/h, for the isotope's tabulated quadrupole moment Q (Stone, IAEA, INDC(NDS)-0833, 2021). A site's number counts its element's sites in the structure's order.", "The remaining notes are on the crystal's structure and ground state.", "In a wide-gap oxide of Ti, V, Nb, Ta, Mo or W, the gap in r²SCAN is typically 0 to 15% below the measured edge of absorption, by our tests."], "caution": "Some of these results are doubtful; see the notes after them.", "structure": {"cell": {"a": 6.735, "b": 8.977, "c": 7.19, "beta": 113.66}, "sites": [["Sr", "2a", 0.248, 0, 0.0056], ["Ca", "2a", 0.2493, 0.3458, 0.5018], ["Ti", "2a", 0.2441, 0.6729, 0.7568], ["Ti", "2a", 0.2561, 0.6686, 0.2636], ["Ge", "2a", 0.2511, 0.356, 0.001], ["Ge", "2a", 0.2507, 0.9876, 0.5023], ["O", "2a", 0.05, 0.2383, 0.8344], ["O", "2a", 0.0655, 0.1117, 0.3301], ["O", "2a", 0.1388, 0.8773, 0.6378], ["O", "2a", 0.1596, 0.4618, 0.1558], ["O", "2a", 0.25, 0.604, 0.5], ["O", "2a", 0.2499, 0.7288, 0.9998], ["O", "2a", 0.3424, 0.4627, 0.8467], ["O", "2a", 0.3625, 0.876, 0.3674], ["O", "2a", 0.4363, 0.1136, 0.6704], ["O", "2a", 0.4502, 0.2372, 0.167]], "relaxed_in": "r²SCAN", "starting_structure": "a calculated one from the Materials Project"}, "values": {"sites": {"Sr": {"Vzz_1e21_V_per_m2": 11.2, "asymmetry": 0.16, "isotope": "87Sr", "quadrupole_coupling_size_MHz": 82.8, "highest_NQR_line_MHz": 13.8}, "Ca": {"Vzz_1e21_V_per_m2": 4.25, "asymmetry": 0.12, "isotope": "43Ca", "quadrupole_coupling_size_MHz": 4.19, "highest_NQR_line_MHz": 0.897}, "Ti1": {"Vzz_1e21_V_per_m2": -8.02, "asymmetry": 0.26, "Vzz_axis": "towards a neighbouring O", "isotope": "49Ti", "quadrupole_coupling_size_MHz": 47.9, "highest_NQR_line_MHz": 10.2}, "Ti2": {"Vzz_1e21_V_per_m2": -7.92, "asymmetry": 0.27, "Vzz_axis": "towards a neighbouring O", "isotope": "49Ti", "quadrupole_coupling_size_MHz": 47.3, "highest_NQR_line_MHz": 10.1}, "Ge1": {"Vzz_1e21_V_per_m2": 1.64, "asymmetry": 0.56, "isotope": "73Ge", "quadrupole_coupling_size_MHz": 7.79, "highest_NQR_line_MHz": 1.26}, "Ge2": {"Vzz_1e21_V_per_m2": -2.42, "asymmetry": 0.87, "isotope": "73Ge", "quadrupole_coupling_size_MHz": 11.5, "highest_NQR_line_MHz": 1.79}, "O1": {"Vzz_1e21_V_per_m2": 8.97, "asymmetry": 0.19, "isotope": "17O", "quadrupole_coupling_size_MHz": 5.55, "highest_NQR_line_MHz": 1.65}, "O2": {"Vzz_1e21_V_per_m2": 8.42, "asymmetry": 0.11, "isotope": "17O", "quadrupole_coupling_size_MHz": 5.21, "highest_NQR_line_MHz": 1.56}, "O3": {"Vzz_1e21_V_per_m2": 8.83, "asymmetry": 0.15, "isotope": "17O", "quadrupole_coupling_size_MHz": 5.47, "highest_NQR_line_MHz": 1.63}, "O4": {"Vzz_1e21_V_per_m2": 8.55, "asymmetry": 0.13, "isotope": "17O", "quadrupole_coupling_size_MHz": 5.29, "highest_NQR_line_MHz": 1.58}, "O5": {"Vzz_1e21_V_per_m2": 0.7, "asymmetry": 0.37, "isotope": "17O", "quadrupole_coupling_size_MHz": 0.436, "highest_NQR_line_MHz": 0.128}, "O6": {"Vzz_1e21_V_per_m2": -1.2, "asymmetry": 0.64, "isotope": "17O", "quadrupole_coupling_size_MHz": 0.74, "highest_NQR_line_MHz": 0.208}, "O7": {"Vzz_1e21_V_per_m2": 8.5, "asymmetry": 0.17, "isotope": "17O", "quadrupole_coupling_size_MHz": 5.26, "highest_NQR_line_MHz": 1.57}, "O8": {"Vzz_1e21_V_per_m2": 8.78, "asymmetry": 0.17, "isotope": "17O", "quadrupole_coupling_size_MHz": 5.43, "highest_NQR_line_MHz": 1.62}, "O9": {"Vzz_1e21_V_per_m2": 8.47, "asymmetry": 0.15, "isotope": "17O", "quadrupole_coupling_size_MHz": 5.24, "highest_NQR_line_MHz": 1.57}, "O10": {"Vzz_1e21_V_per_m2": 8.95, "asymmetry": 0.19, "isotope": "17O", "quadrupole_coupling_size_MHz": 5.54, "highest_NQR_line_MHz": 1.65}}}, "ground_state": {"method": "r²SCAN", "program": "dft", "energy_above_hull_meV_per_atom": 0, "magnetic_order": "none"}, "notes_on_the_results": {"notes": ["Where the asymmetry is near 1, Vzz's sign and axis say little."]}, "run_times": {"this_property": ["r²SCAN single point with electric field gradients (32 atoms, 120 k-points): 28 s on 16 vCPUs (AMD EPYC)."]}}